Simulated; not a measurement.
{"step": "SiH2I2* → SiHI2* + H*", "covered_by": "iPr-dad*, 1 in the cell, or 0.7 a nm²", "abbreviations": {"iPr-dad": "1,4-diisopropyl-1,4-diazabutadiene, C8H16N2"}, "face": "CoSi₂(111)", "about": "Part of a network of reactions for the thermal atomic layer deposition of CoSi2 on itself. The slab was cut from the crystal at rev-vdW-DF2's lattice (a = 5.349 Å), and is 10.7 Å thick, with its lowest 50% of atoms held and Si outermost. In rev-vdW-DF2 it had the lowest surface energy of 18 endings of 9 low-index faces that aren't polar, each in its smallest cell, at chemical potentials midway between those of the film's equilibria with its two neighbouring solids. In rev-vdW-DF2's tests of this slab with Cl, CO and an adatom, a finer k-mesh than the energies' moved an energy of adsorption by up to 0.02 eV (1.6%), a wider cell (where the site was the same) by 0.01 eV (1.2%), and more held layers by 0.09 eV (7.5%), where the percentages are of those energies' mean size.", "method": "Plane-wave PAW DFT in our DFT code. rev-vdW-DF2 made the structures and vibrations, from starts that learned potentials proposed, and r²SCAN+rVV10, optB88-vdW and RPBE are single points on those structures. optB88-vdW is close kin to rev-vdW-DF2, so their agreement shows little. RPBE has no dispersion, so it binds large fragments too weakly, to the slab and to each other. A star marks what is adsorbed. Energies are electronic, with no zero-point energy unless they say so. PET-MAD ran with D3 dispersion. The slab is Co48Si96, with its lowest 72 atoms held, in a cell of 1.49 nm² by 30 Å, with a dipole correction. Its k-mesh is 2×2 shifted for structures and 3×3 shifted for energies, which are extrapolated from a Gaussian smearing of 0.2 eV. Each energy had a search for lower electronic states. rev-vdW-DF2's also tested for a magnet, and the other methods have spin only where it found one. In a bond or a structure the slab's atoms are marked (s) and the layer's (l), and z is from the slab's highest atom under the layer alone. Atoms count as bonded within 1.22 times the sum of their covalent radii plus 0.1 Å, and hollows of different stacking aren't told apart. Wavenumbers are with the slab held still, so by the reduced mass the stretch of a bond to one of its atoms is too low, by up to about half where that atom is much the lighter. The layer is held still too, so the stretch of a heavy atom's bond to one of its light atoms can be several times too low. The layer's copies are spectators, and whatever the equation names is added to them. Every structure has that same count, which stay whole on the slab but are arranged anew, and its energy is taken against the layer alone, as its own search arranged it, which needn't be the lowest way. What is added can squeeze the spectators into the rest of a small cell, which can cost more than on a wide face at this coverage. Only a metal atom that is added, bare or in a complex, may bond to spectators, and not if one of its ligands is their like. Any other bond to one counts as another species, and so as another step. Whether such a layer would form, or last at a process's temperature, isn't tested here. Each reactant and product is at its lowest found, in a cell of its own with the whole layer. But SiH2I2* was sought by landing the free molecule, so a lower form may lie behind a barrier. A path may pass through such a form, and the values still count from the given one.", "the_layer_alone_in_rev-vdW-DF2": {"copies_by_their_bonds": {"N to 1 Co and 1 Si (×2)": 1}}, "search": "The learned potential PET-MAD began 18 scans and 40 guesses with the bonds half made, tried tops in 112 further arrangements of the spectators, and refined the lowest. DFT tried 2 of its lowest paths, and a lower one may exist. Moves between sites, of the spectators too, are taken to be faster than the step.", "known_errors": ["Against 15 barriers of small molecules on Ru, Rh, Ir and NiAl, derived from measurements (three are those of functionals that match molecular beams, one of them RPBE), the mean absolute error was 0.41 eV (46% of the mean size) in rev-vdW-DF2, 0.50 (55%) in r²SCAN+rVV10, 0.35 (39%) in optB88-vdW and 0.16 (18%) in RPBE. On average rev-vdW-DF2 put the 7 from the gas 0.56 eV (77%) too low, the 5 splittings on the surface 0.29 eV (31%) too low and the 3 recombinations 0.28 eV (22%) too high. In rev-vdW-DF2, 29 differences between them of over 0.2 eV (0.87 on average) were 58% off, and 86% had the right sign. So rev-vdW-DF2 missed our pass mark (0.2 eV and 25%, with differences under 50% off and 85% right in sign). RPBE met it. Trends between faces are barely tested. No measured case had a halogen, a precursor or a large ligand, or was on Mo or a silicide.", "That check is of clean faces. Among spectators only two values were checked, water's binding among O on Ru and CO's barrier to burning among O on Rh (with 0.44 of a layer, against the measured 0.5), and the mean absolute error was 0.18 eV (20% of the mean size) in rev-vdW-DF2, 0.33 (37%) in r²SCAN+rVV10, 0.18 (21%) in optB88-vdW and 0.27 (30%) in RPBE. These are too few for a pass.", "A lower arrangement may exist. A fragment that is no step's reactant has seldom had such a start.", "Of 161 random states and tops on covered faces, a search twice as long from another seed found one lower by over 0.1 eV for 29 (18%), by 1.12 eV at most, and only a higher one for 25. It found one for 1 of the 2 that had none.", "In 14 random cases with no spin in the narrower cells, VASP's r²SCAN+rVV10 gave the saddles' heights over their two ends within 0.008 eV of this program's on average (1.0% of their mean size), and 0.04 eV at worst."], "outcome": "The top is a saddle that was converged on DFT's forces, with a negative curvature along its mode. DFT relaxations from its two sides gave the structures before and after it. Those could stop at 0.05 eV/Å, so either may be a shelf and no true minimum. The saddle's mode hardly changes the reacting Si–H distance, so it's mainly another motion, such as a turn, a slide or an approach to the slab.", "top_above_the_reactants_eV": {"covered": {"rev-vdW-DF2": 0.35, "r²SCAN+rVV10": 0.27, "optB88-vdW": 0.42, "RPBE": 0.37, "range": "0.15 eV, 43% of their mean size (0.15 eV without RPBE)"}, "clean": {"rev-vdW-DF2": 0.33, "r²SCAN+rVV10": 0.27, "optB88-vdW": 0.37, "RPBE": 0.25}}, "top_above_the_free_molecule_eV": {"covered": {"rev-vdW-DF2": -0.31, "r²SCAN+rVV10": -0.38, "optB88-vdW": -0.39, "RPBE": 0.63, "range": "1.02 eV, 239% of their mean size (0.08 eV without RPBE)", "signs": "differ, but only by RPBE's"}, "clean": {"rev-vdW-DF2": -0.2, "r²SCAN+rVV10": -0.27, "optB88-vdW": -0.26, "RPBE": 0.49}}, "top_above_the_products_eV": {"covered": {"rev-vdW-DF2": 1.66, "r²SCAN+rVV10": 1.88, "optB88-vdW": 1.54, "RPBE": 1.33, "range": "0.55 eV, 34% of their mean size (0.34 eV without RPBE)"}}, "reaction_energy_eV": {"covered": {"rev-vdW-DF2": -1.31, "r²SCAN+rVV10": -1.61, "optB88-vdW": -1.12, "RPBE": -0.97, "range": "0.64 eV, 51% of their mean size (0.49 eV without RPBE)", "signs": "agree"}}, "rise_of_the_top_from_the_clean_face_eV": {"rev-vdW-DF2": -0.11, "r²SCAN+rVV10": -0.12, "optB88-vdW": -0.12, "RPBE": 0.14, "range": "0.26 eV, 212% of their mean size (0.01 eV without RPBE)", "signs": "differ, but only by RPBE's"}, "rates": {"about": "By transition-state theory, at kT/h over the highest in free energy of the top and the two sides, with no tunnelling, diffusion or count of equivalent paths. Where two fragments meet, a constant is per site, and is to be multiplied by both coverages. The adsorbate's atoms vibrate harmonically on a rigid slab, with imaginary modes and those under 50 cm⁻¹ raised to that, which understates the entropy of what is loosely bound. They leave out the layer's own vibrations and the entropy of its arrangements.", "°C": [200, 300, 400], "forward": {"rev-vdW-DF2_zero_point_change_to_the_top_eV": -0.05, "rev-vdW-DF2_prefactor_over_the_top_at_300_°C_per_s": "1.3e+12", "log10_rate_constant_per_s": {"rev-vdW-DF2": [8.9, 9.5, 9.9], "r²SCAN+rVV10": [9.7, 10.1, 10.4], "optB88-vdW": [8.1, 8.8, 9.3], "RPBE": [8.7, 9.3, 9.7], "range": [1.6, 1.3, 1.1], "range_without_RPBE": [1.6, 1.3, 1.1]}}, "backward": {"rev-vdW-DF2_zero_point_change_to_the_top_eV": -0.01, "rev-vdW-DF2_prefactor_over_the_top_at_300_°C_per_s": "4.8e+12", "log10_rate_constant_per_s": {"rev-vdW-DF2": [-4.9, -1.9, 0.3], "r²SCAN+rVV10": [-7.3, -3.8, -1.4], "optB88-vdW": [-3.7, -0.8, 1.2], "RPBE": [-1.5, 1.0, 2.8], "range": [5.8, 4.8, 4.2], "range_without_RPBE": [3.6, 3.0, 2.6]}}, "from_the_gas": {"about": "Of an ideal gas that is trapped at every collision, and then either leaves or takes this step, on 15 sites a nm². It assumes a free way to where the path begins, which may be a ready hole in the layer, so the real chance may be orders of magnitude lower.", "collisions_per_site_and_s_at_10_Pa": [4800.0, 4400.0, 4000.0], "log10_chance_per_collision_if_the_way_in_is_free": {"rev-vdW-DF2": [-1.5, -1.9, -2.2], "r²SCAN+rVV10": [-0.8, -1.3, -1.7], "optB88-vdW": [-0.7, -1.3, -1.7], "RPBE": [-11.5, -10.2, -9.3], "range": [10.8, 8.9, 7.6], "range_without_RPBE": [0.8, 0.6, 0.5]}}}, "in_rev-vdW-DF2": {"apart": {"SiH2I2*": "it lies clear of the slab", "H*": "H to 1 Co and 1 Si", "SiHI2*": "Si to 1 Co and 2 Si"}, "along_the_path": {"before": {"eV_against_the_top_on_the_structures_mesh": -0.32, "parting_Si2–H4_Å": 1.49, "bonded": "it lies clear of the slab"}, "top": {"eV_against_the_top_on_the_structures_mesh": 0.0, "parting_Si2–H4_Å": 1.54, "bonded": "no bond to the slab"}, "after": {"eV_against_the_top_on_the_structures_mesh": -0.92, "parting_Si2–H4_Å": 2.17, "bonded": "Si to 1 Co and 2 Si; H to 1 Co and 1 Si"}}, "at_the_top": {"bonds_to_the_slab_Å": "none, and the nearest contact is 1.96 Å", "own_bonds_Å": {"I1–Si2": 2.48, "Si2–H3": 1.49, "Si2–H4": 1.54, "Si2–I5": 2.48}, "bader_charge_e": -0.1, "bader_charges_e": {"I1": -0.47, "Si2": 2.05, "H3": -0.62, "H4": -0.58, "I5": -0.48}, "work_function_eV": {"the_layer_alone": 4.18, "with_it": 4.35}, "wavenumbers_cm-1": "25i 11 14 17 33 66 117 272 359 515 597 667 754 1638 2139", "to_the_nearest_spectators_Å": ["I5–H(l) 3.58"], "structure_Å": "I1 0.00 0.00 3.96; Si2 -1.70 -1.25 2.65; H3 -2.89 -0.38 2.47; H4 -1.05 -1.66 1.31; I5 -2.42 -3.38 3.68; H(l) 1.07 -4.16 3.80"}}, "notes": ["Some of the clean face's values are from a cell of another width.", "On the clean face, the saddle's mode hardly changes the reacting Si–H distance, so it's mainly another motion, such as a turn, a slide or an approach to the slab.", "In RPBE the reactant lies above the free molecule at this structure, so barriers and rates from that state mean little there."], "run_times": ["a search for a fragment's layers with the learned potential PET-MAD (274 atoms): 5,647 s on 16 vCPUs (AMD EPYC).", "anneals by molecular dynamics, and relaxations with a learned potential, and not DFT (170 atoms): 119 s on one shared H100.", "relaxations with a learned potential, and not DFT (170 atoms): 2 s on one shared H100.", "rev-vdW-DF2 relaxation of a slab in our DFT code, 5 runs (170 atoms): 358 to 687 s each on 16 vCPUs (AMD EPYC).", "rev-vdW-DF2 single point on a slab in our DFT code, with a search for lower electronic states, 4 runs (170 to 175 atoms): 105 to 1,431 s each on 16 vCPUs (AMD EPYC, Intel Xeon).", "a search for a fragment's poses with the learned potential PET-MAD (149 atoms): 952 s on 16 vCPUs (AMD EPYC).", "a search for a step's saddles with the learned potential PET-MAD, 2 runs (149 to 175 atoms): 3,096 to 5,358 s each on 16 vCPUs (AMD EPYC, Intel Xeon).", "a search for a fragment's poses among spectators with the learned potential PET-MAD (175 atoms): 620 s on 16 vCPUs (Intel Xeon).", "rev-vdW-DF2 search for a saddle and its ends in our DFT code, with the learned potential PET-MAD choosing the steps (175 atoms): 2,796 s on 16 vCPUs (Intel Xeon).", "r²SCAN+rVV10 single point on a slab in our DFT code, with a search for lower electronic states, 2 runs (170 to 175 atoms): 313 to 491 s each on 16 vCPUs (AMD EPYC, Intel Xeon).", "optB88-vdW single point on a slab in our DFT code, with a search for lower electronic states, 2 runs (170 to 175 atoms): 97 to 367 s each on 16 vCPUs (AMD EPYC, Intel Xeon).", "RPBE single point on a slab in our DFT code, with a search for lower electronic states, 2 runs (170 to 175 atoms): 94 to 99 s each on 16 vCPUs (AMD EPYC).", "rev-vdW-DF2 force constants of an adsorbate by finite differences in our DFT code (175 atoms): 820 s on 16 vCPUs (AMD EPYC)."]}